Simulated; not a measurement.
{"formula": "C18H20", "space_group": "P-1", "property": "electric field gradients and quadrupole couplings", "method": {"name": "r²SCAN+rVV10", "program": "dft", "known_error": "In our tests on 74 crystals, 83 quadrupole couplings of various elements lay typically 10% from the measured ones, and within 25% four times in five, though small ones can be far off."}, "notes": ["The gradients are for atoms at rest. Vzz is the tensor's principal value of largest size. A coupling is the size of eQVzz/h, for the isotope's tabulated quadrupole moment Q (Stone, IAEA, INDC(NDS)-0833, 2021). A site's number counts its element's sites in the structure's order.", "Our tests had no ²H. Where water or a CH₃, NH₃ or NH₄ group turns, a measured coupling is an average, and can be far smaller.", "The remaining notes are on the crystal's structure and ground state.", "In a crystal of molecules, the gap in r²SCAN+rVV10 was typically 35 to 45% narrower than by G₀W₀ in our tests."], "caution": "Some of these results are doubtful; see the notes after them.", "structure": {"cell": {"a": 7.933, "b": 8.192, "c": 10.919, "alpha": 68.83, "beta": 78.11, "gamma": 80.52}, "sites": [["C", "2i", 0.0122, 0.2739, 0.1173], ["C", "2i", 0.0174, 0.6645, 0.3423], ["C", "2i", 0.0402, 0.9749, 0.2565], ["C", "2i", 0.0965, 0.1989, 0.3463], ["C", "2i", 0.1152, 0.9968, 0.792], ["C", "2i", 0.1063, 0.8059, 0.3253], ["C", "2i", 0.1191, 0.1447, 0.2229], ["C", "2i", 0.1366, 0.3083, 0.7078], ["C", "2i", 0.1636, 0.8026, 0.8612], ["C", "2i", 0.2044, 0.1383, 0.7746], ["C", "2i", 0.2201, 0.7702, 0.9948], ["C", "2i", 0.3044, 0.7236, 0.7739], ["C", "2i", 0.3118, 0.1299, 0.1664], ["C", "2i", 0.3583, 0.8158, 0.6397], ["C", "2i", 0.3807, 0.5519, 0.8274], ["C", "2i", 0.4429, 0.4313, 0.3842], ["C", "2i", 0.4825, 0.7392, 0.5612], ["C", "2i", 0.5061, 0.4754, 0.7496], ["H", "2i", 0.006, 0.5928, 0.8789], ["H", "2i", 0.0397, 0.7759, 0.6151], ["H", "2i", 0.0806, 0.2794, 0.0181], ["H", "2i", 0.0689, 0.5318, 0.3936], ["H", "2i", 0.1241, 0.8362, 0.053], ["H", "2i", 0.1603, 0.3177, 0.3215], ["H", "2i", 0.1556, 0.0956, 0.4258], ["H", "2i", 0.2035, 0.4199, 0.6954], ["H", "2i", 0.2265, 0.7841, 0.3645], ["H", "2i", 0.2328, 0.6304, 0.0536], ["H", "2i", 0.3247, 0.1176, 0.8134], ["H", "2i", 0.302, 0.9493, 0.5956], ["H", "2i", 0.334, 0.0877, 0.0796], ["H", "2i", 0.345, 0.8201, 0.9799], ["H", "2i", 0.3415, 0.4758, 0.931], ["H", "2i", 0.3638, 0.2565, 0.1375], ["H", "2i", 0.3858, 0.0358, 0.241], ["H", "2i", 0.3466, 0.4902, 0.446], ["H", "2i", 0.4358, 0.6575, 0.2062], ["H", "2i", 0.4778, 0.1868, 0.543]], "relaxed_in": "r²SCAN+rVV10", "starting_structure": "a measured one from the Crystallography Open Database"}, "values": {"sites": {"C1": {"Vzz_1e21_V_per_m2": 0.75, "asymmetry": 0.92}, "C2": {"Vzz_1e21_V_per_m2": 2.93, "asymmetry": 0.07}, "C3": {"Vzz_1e21_V_per_m2": 2.99, "asymmetry": 0.25}, "C4": {"Vzz_1e21_V_per_m2": 0.67, "asymmetry": 0.27}, "C5": {"Vzz_1e21_V_per_m2": 2.7, "asymmetry": 0.38}, "C6": {"Vzz_1e21_V_per_m2": 2.65, "asymmetry": 0.23}, "C7": {"Vzz_1e21_V_per_m2": 0.26, "asymmetry": 0.68}, "C8": {"Vzz_1e21_V_per_m2": 2.88, "asymmetry": 0.09}, "C9": {"Vzz_1e21_V_per_m2": -0.37, "asymmetry": 0.56}, "C10": {"Vzz_1e21_V_per_m2": 2.65, "asymmetry": 0.21}, "C11": {"Vzz_1e21_V_per_m2": 0.78, "asymmetry": 0.57}, "C12": {"Vzz_1e21_V_per_m2": 2.88, "asymmetry": 0.35}, "C13": {"Vzz_1e21_V_per_m2": 0.45, "asymmetry": 0.22}, "C14": {"Vzz_1e21_V_per_m2": 2.83, "asymmetry": 0.1}, "C15": {"Vzz_1e21_V_per_m2": 2.66, "asymmetry": 0.16}, "C16": {"Vzz_1e21_V_per_m2": 2.89, "asymmetry": 0.15}, "C17": {"Vzz_1e21_V_per_m2": 2.99, "asymmetry": 0.17}, "C18": {"Vzz_1e21_V_per_m2": 2.93, "asymmetry": 0.17}, "H1": {"Vzz_1e21_V_per_m2": 2.76, "asymmetry": 0.02, "Vzz_axis": "towards a neighbouring C", "isotope": "2H", "quadrupole_coupling_size_MHz": 0.191, "highest_NQR_line_MHz": 0.144}, "H2": {"Vzz_1e21_V_per_m2": 2.8, "asymmetry": 0.03, "Vzz_axis": "towards a neighbouring C", "isotope": "2H", "quadrupole_coupling_size_MHz": 0.194, "highest_NQR_line_MHz": 0.146}, "H3": {"Vzz_1e21_V_per_m2": 2.68, "asymmetry": 0.03, "Vzz_axis": "towards a neighbouring C", "isotope": "2H", "quadrupole_coupling_size_MHz": 0.185, "highest_NQR_line_MHz": 0.14}, "H4": {"Vzz_1e21_V_per_m2": 2.9, "asymmetry": 0.06, "Vzz_axis": "towards a neighbouring C", "isotope": "2H", "quadrupole_coupling_size_MHz": 0.2, "highest_NQR_line_MHz": 0.153}, "H5": {"Vzz_1e21_V_per_m2": 2.77, "asymmetry": 0.03, "Vzz_axis": "towards a neighbouring C", "isotope": "2H", "quadrupole_coupling_size_MHz": 0.191, "highest_NQR_line_MHz": 0.145}, "H6": {"Vzz_1e21_V_per_m2": 2.79, "asymmetry": 0.04, "Vzz_axis": "towards a neighbouring C", "isotope": "2H", "quadrupole_coupling_size_MHz": 0.193, "highest_NQR_line_MHz": 0.146}, "H7": {"Vzz_1e21_V_per_m2": 2.82, "asymmetry": 0.03, "Vzz_axis": "towards a neighbouring C", "isotope": "2H", "quadrupole_coupling_size_MHz": 0.195, "highest_NQR_line_MHz": 0.148}, "H8": {"Vzz_1e21_V_per_m2": 2.85, "asymmetry": 0.06, "Vzz_axis": "towards a neighbouring C", "isotope": "2H", "quadrupole_coupling_size_MHz": 0.197, "highest_NQR_line_MHz": 0.151}, "H9": {"Vzz_1e21_V_per_m2": 2.87, "asymmetry": 0.06, "Vzz_axis": "towards a neighbouring C", "isotope": "2H", "quadrupole_coupling_size_MHz": 0.198, "highest_NQR_line_MHz": 0.152}, "H10": {"Vzz_1e21_V_per_m2": 2.82, "asymmetry": 0.03, "Vzz_axis": "towards a neighbouring C", "isotope": "2H", "quadrupole_coupling_size_MHz": 0.195, "highest_NQR_line_MHz": 0.148}, "H11": {"Vzz_1e21_V_per_m2": 2.89, "asymmetry": 0.06, "Vzz_axis": "towards a neighbouring C", "isotope": "2H", "quadrupole_coupling_size_MHz": 0.199, "highest_NQR_line_MHz": 0.152}, "H12": {"Vzz_1e21_V_per_m2": 2.87, "asymmetry": 0.06, "Vzz_axis": "towards a neighbouring C", "isotope": "2H", "quadrupole_coupling_size_MHz": 0.198, "highest_NQR_line_MHz": 0.152}, "H13": {"Vzz_1e21_V_per_m2": 2.78, "asymmetry": 0.03, "Vzz_axis": "towards a neighbouring C", "isotope": "2H", "quadrupole_coupling_size_MHz": 0.192, "highest_NQR_line_MHz": 0.146}, "H14": {"Vzz_1e21_V_per_m2": 2.81, "asymmetry": 0.03, "Vzz_axis": "towards a neighbouring C", "isotope": "2H", "quadrupole_coupling_size_MHz": 0.194, "highest_NQR_line_MHz": 0.147}, "H15": {"Vzz_1e21_V_per_m2": 2.9, "asymmetry": 0.07, "Vzz_axis": "towards a neighbouring C", "isotope": "2H", "quadrupole_coupling_size_MHz": 0.2, "highest_NQR_line_MHz": 0.154}, "H16": {"Vzz_1e21_V_per_m2": 2.77, "asymmetry": 0.03, "Vzz_axis": "towards a neighbouring C", "isotope": "2H", "quadrupole_coupling_size_MHz": 0.191, "highest_NQR_line_MHz": 0.145}, "H17": {"Vzz_1e21_V_per_m2": 2.8, "asymmetry": 0.03, "Vzz_axis": "towards a neighbouring C", "isotope": "2H", "quadrupole_coupling_size_MHz": 0.193, "highest_NQR_line_MHz": 0.146}, "H18": {"Vzz_1e21_V_per_m2": 2.91, "asymmetry": 0.06, "Vzz_axis": "towards a neighbouring C", "isotope": "2H", "quadrupole_coupling_size_MHz": 0.201, "highest_NQR_line_MHz": 0.154}, "H19": {"Vzz_1e21_V_per_m2": 2.88, "asymmetry": 0.06, "Vzz_axis": "towards a neighbouring C", "isotope": "2H", "quadrupole_coupling_size_MHz": 0.199, "highest_NQR_line_MHz": 0.152}, "H20": {"Vzz_1e21_V_per_m2": 2.87, "asymmetry": 0.05, "Vzz_axis": "towards a neighbouring C", "isotope": "2H", "quadrupole_coupling_size_MHz": 0.198, "highest_NQR_line_MHz": 0.151}}}, "ground_state": {"method": "r²SCAN+rVV10", "program": "dft", "energy_above_hull_meV_per_atom": 107, "magnetic_order": "none"}, "notes_on_the_results": {"notes": ["Where the asymmetry is near 1, Vzz's sign and axis say little.", "The remaining notes are on the crystal's structure and ground state.", "Its volume ends 8% smaller than in the measured structure from which it began. The calculation leaves out thermal and zero-point expansion."]}, "run_times": {"this_property": ["r²SCAN+rVV10 single point with electric field gradients (76 atoms, 72 k-points): 33 s on 16 vCPUs (Intel Xeon)."]}}